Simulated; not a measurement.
{"property": "binding of a point defect to a dislocation", "host": "Si", "host_structure": "diamond-cubic", "dislocation": "Lomer edge dislocation", "burgers_vector": "1/2⟨110⟩, 3.85 Å long", "line": "⟨110⟩", "glide_plane": "{001}", "form": "5/7 ring (rings as seen along the line)", "defect": "C in place of Si", "series": ["Substitutes for Si, and its vacancy, at the Lomer edge dislocation in Si, by defect", "C in place of Si at the dislocations of Si, by dislocation", "Substitutional C at the Lomer edge dislocation in diamond-cubic elements, by host"], "definition": "The defect's energy in the perfect crystal less that at its best place found at the core, each over the same cell without it, so that a positive value means attraction. The defect is defined by the atoms added and removed, and may take any shape. The main value has the Fermi level at the middle of each method's own gap, and on each side the charge that HSE06 makes stable there, among those found. The cores' own bands keep their filling.", "cell": "A periodic cell of 560 atoms, 15.4 Å long along the line, has two straight dislocations of opposite sign. Each lies 19 Å from the nearest other, and the cell was strained to cancel its mean stress, except along the line. One dislocation takes the defect.", "method": "Plane-wave PAW DFT in our DFT code, at 0 K, with no vibrations or spin–orbit coupling. Every run has a cutoff of 330 eV (the middle of its fade, and below the program's default for many elements) and Gaussian smearing of 0.01 eV. r²SCAN relaxed the structures, at its own lattice. The values in HSE06 and a dielectric-dependent r²SCAN hybrid (8.5% exact exchange, which is 1/ε∞ in r²SCAN) are single points on those. Each supercell's energy follows our DFT code's search for lower electronic states, magnetic ones included. The reference is a perfect supercell of 576 atoms with the same length along the line. Forces are under 0.02 eV/Å, at the k-point (¼, ¼, ¼). Charged cells have Kumagai and Oba's correction, with r²SCAN's static permittivity (a mean of 11.7), and the two cells are aligned by the potential at the atoms farthest from the cores. A charge counts only where our own test finds its carriers bound to the defect, and not spread through the cell or along a core. A carrier that only a hybrid's own relaxation would trap is missed.", "search": "At the core the learned potential PET-MAD made 65 relaxations, from unlike sites and from random leaps. At each charge of the main search another learned potential relaxed 45 starts. DFT relaxed 15 structures: the lowest of those and some sites picked for their strain or bonding, and at other charges its own lowest and some with a bond opened. The perfect crystal was searched likewise, with 3 in DFT.", "known_errors": "This kind of calculation missed its small check against measurements. In Si, r²SCAN binds neutral O 44% and neutral B 90% more strongly than measured, and neutral Au 53% more weakly, though measurements average over sites. A weaker check of sites, mostly against images of nitride alloys, passed with 9 of 10: in eight cases in GaN, AlN and diamond (four from one experiment) r²SCAN puts the solute on the observed side of the core, as its size alone would, and in GaN it picks the dislocation that gathers more Al, but not the one that gathers more Mg. Binding energies in other hosts, and the charge levels, are unchecked. In 15 repeats, a cell with 1.8 times the atoms changed r²SCAN's binding by 0.025 eV (3%) on average, and by up to 0.08 eV (20%) for a charged dopant in GaAs. In 5, a longer line changed it by 0.016 eV (1%) on average. In 29 random cases, two searches from different seeds, one twice as wide and neither with exchanges of atoms, gave main values within 0.05 eV in 25. For a vacancy and an interstitial in SiC they differed by 0.6 and 0.7 eV (19 and 66%). In 6 cases the energy at some charge differed by over 0.1 eV, so the other charges and the levels are less sure. On 67 bindings in 14 semiconductors, r²SCAN in VASP differed by 0.024 eV (2%) on average, and at most by 0.18 eV (43%), for Cu in InP. That leaves out five in which VASP ended in another spin state, and those in which it gave no value. In 58 tests of r²SCAN, PBEsol and RPBE on small cells, these settings gave forces within 0.5% of those at 600 eV with the default cores.", "doubts": ["Some of these results are doubtful; see the notes after them."], "charge": {"at_the_core": 0, "in_the_perfect_crystal": 0}, "binding_energy_eV": {"r²SCAN": 1.87, "HSE06": 1.9, "dielectric-dependent r²SCAN hybrid": 1.91}, "agreement": "All find attraction. They span 0.04 eV, or 2% of their mean size.", "by_charge": {"+2": {"r²SCAN at the core": "leaves holes in a band", "r²SCAN in the perfect crystal": "leaves holes in a band"}, "0": {"r²SCAN at the core": "4 Si at 1.92–1.95 Å, 0.0 μB", "r²SCAN in the perfect crystal": "4 Si at 2.01–2.02 Å, 0.0 μB", "binding_eV": {"r²SCAN": 1.87, "HSE06": 1.9}}, "−1": {"r²SCAN at the core": "3 Si at 1.92–1.96 Å, 1.0 μB, but not stable while the clean core is neutral, so the core itself may hold these carriers", "r²SCAN in the perfect crystal": "not calculated"}, "−2": {"r²SCAN at the core": "3 Si at 1.90–1.93 Å, 0.0 μB, but not stable while the clean core is neutral, so the core itself may hold these carriers", "r²SCAN in the perfect crystal": "leaves electrons in a band"}}, "charge_levels": {"about": "Transitions between the charges that count, in eV above the perfect crystal's valence edge, so with no shallow, hydrogen-like ones. HSE06 has only the charges that r²SCAN makes stable in or near its gap, at the core or in the crystal. The core's are given only within the window in which the clean core stays neutral, as judged by the clean array's bands and by opening a bond to trap two carriers.", "r²SCAN": {"crystal's_gap": 0.77, "in_the_perfect_crystal": "none found", "window": [0.21, 0.54], "at_the_core": "none found", "binding_eV_with_the_Fermi_level_at_the_window's_ends": [1.87, 1.87]}, "HSE06": {"crystal's_gap": 1.15, "in_the_perfect_crystal": "none found", "window": [0.23, 0.93], "at_the_core": "none found", "binding_eV_with_the_Fermi_level_at_the_window's_ends": [1.9, 1.9]}}, "by_place": {"about": "r²SCAN's binding at each unlike place that it relaxed, with the charge 0 there and in the perfect crystal. ", "columns": ["x from the core's middle (Å)", "y", "the clean site's volume (% over the crystal's)", "nearest atoms", "binding (eV)"], "rows": [[0.0, 4.0, -10.9, "4 Si at 1.92–1.95 Å", 1.87], [0.0, 5.2, -8.4, "4 Si at 1.94–1.95 Å", 1.45], [-1.6, 2.5, -7.1, "4 Si at 1.92–1.99 Å", 1.23], [-9.7, -7.6, -0.1, "4 Si at 1.98–2.03 Å", 0.03, "between the dislocations"], [0.0, -3.2, 20.7, "4 Si at 2.03–2.30 Å", -1.95], [0.4, -3.4, 20.7, "3 Si at 1.96–2.02 Å", -1.96]]}, "structures_in_r²SCAN": {"about": "Of the main states. Atoms are given in Å from the guest, with z along the line, and at the core y normal to {001}. The crystal's nearest neighbours are 2.36 Å apart. A Löwdin charge depends on its basis, and suits only a comparison of the two places.", "clean_core": {"period_ang": 3.85, "in_7.70_ang_of_line": {"rings_of_3_4_5_or_7_atoms": {"5": 4, "7": 4}, "atoms_without_their_four_usual_neighbours": {}}, "shortest_and_longest_bonds_ang": {"Si–Si": [2.27, 2.56]}, "least_and_greatest_bond_angle_deg": [96, 129]}, "at_the_core": {"ang_from_the_core's_middle": 4.0, "side": "the extra half-plane's (compressed)", "clean_site's_Voronoi_volume_percent_over_the_crystal's": -10.9, "clean_site's_neighbours": {"Si": 4}, "electron's_potential_energy_at_the_clean_site_over_the_far_atoms'_eV": 0.61, "nearest_atoms": "4 Si at 1.92–1.95 Å", "ang_off_its_site": 0.04, "host_atoms_that_moved_over_0.3_bonds": 0, "Lowdin_charge_e": -0.85, "moment_added_to_the_cell_muB": 0.0, "atoms": ["C 0.00 0.00 0.00", "Si -1.47 -1.23 0.00", "Si 1.47 -1.23 0.00", "Si 0.00 1.08 -1.62", "Si 0.00 1.08 1.62", "Si -1.18 -2.63 1.89", "Si 1.18 -2.63 -1.89", "Si 1.18 -2.63 1.89", "Si -1.18 -2.63 -1.89", "Si -3.54 -0.19 0.00", "Si 3.54 -0.19 0.00", "Si -1.86 2.44 -1.87", "Si 1.86 2.44 1.87", "Si 1.86 2.44 -1.87", "Si -1.86 2.44 1.87", "Si 0.00 0.05 -3.73", "Si 0.00 0.05 3.73"]}, "in_the_perfect_crystal": {"nearest_atoms": "4 Si at 2.01–2.02 Å", "ang_off_its_site": 0.0, "host_atoms_that_moved_over_0.3_bonds": 0, "Lowdin_charge_e": -0.77, "moment_added_to_the_cell_muB": 0.0, "relaxation_volume_from_the_cell's_pressure_ang3": -25.1, "atoms": ["C 0.00 0.00 0.00", "Si 0.00 2.01 0.00", "Si -1.90 -0.67 0.00", "Si 0.95 -0.67 1.65", "Si 0.95 -0.67 -1.65", "Si -1.08 3.05 1.88", "Si -1.08 3.05 -1.88", "Si -3.24 0.00 -1.88", "Si -3.24 0.00 1.88", "Si -2.15 -3.06 0.00", "Si 1.08 -3.06 1.87", "Si 1.08 -3.06 -1.87", "Si 2.17 3.05 0.00", "Si 3.24 0.01 1.87", "Si 3.24 0.01 -1.87", "Si 0.00 0.00 -3.76", "Si 0.00 0.00 3.76"]}}, "notes_on_the_results": {"doubts": ["So whatever happens over about 5 Å from a core may owe more to the cell than to a lone dislocation."]}, "run_times": ["r²SCAN relaxation of the host alone in the dipole's cell, with a search for lower electronic states, in our DFT code (560 atoms): 302 s on 32 vCPUs (AMD EPYC).", "a search of a defect's sites and shapes, with the learned potential PET-MAD, 2 runs (560 to 576 atoms): 168 to 220 s each on 16 vCPUs (Intel Xeon).", "r²SCAN relaxation of the defect in the dipole's cell, with a search for lower electronic states, in our DFT code, 15 runs (560 atoms): 265 to 953 s each on 32 vCPUs (AMD EPYC).", "relaxations with a learned potential, and not DFT, 7 runs (560 to 576 atoms): 4 to 11 s each on one shared H100.", "HSE06 single point of the defect in the dipole's cell, with a search for lower electronic states, in our DFT code (560 atoms): 44 s on one H200.", "HSE06 single point of the host alone in the dipole's cell, with a search for lower electronic states, in our DFT code (560 atoms): 49 s on one H100.", "r²SCAN relaxation of carriers that the clean core traps, in the dipole's cell, with a search for lower electronic states, in our DFT code, 2 runs (560 atoms): 529 to 591 s each on 32 vCPUs (AMD EPYC).", "dielectric-dependent r²SCAN hybrid single point of the defect in the dipole's cell, with a search for lower electronic states, in our DFT code (560 atoms): 60 s on one H200.", "dielectric-dependent r²SCAN hybrid single point of the host alone in the dipole's cell, with a search for lower electronic states, in our DFT code (560 atoms): 56 s on one H200.", "r²SCAN relaxation of the host alone in the perfect supercell, with a search for lower electronic states, in our DFT code (576 atoms): 321 s on 32 vCPUs (AMD EPYC).", "r²SCAN relaxation of the defect in the perfect supercell, with a search for lower electronic states, in our DFT code, 3 runs (576 atoms): 323 to 426 s each on 32 vCPUs (AMD EPYC).", "HSE06 single point of the defect in the perfect supercell, with a search for lower electronic states, in our DFT code (576 atoms): 44 s on one H200.", "HSE06 single point of the host alone in the perfect supercell, with a search for lower electronic states, in our DFT code (576 atoms): 47 s on one H100.", "dielectric-dependent r²SCAN hybrid single point of the defect in the perfect supercell, with a search for lower electronic states, in our DFT code (576 atoms): 59 s on one H200.", "dielectric-dependent r²SCAN hybrid single point of the host alone in the perfect supercell, with a search for lower electronic states, in our DFT code (576 atoms): 56 s on one H200."]}